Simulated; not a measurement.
{"formula": "Y2CoRuO6", "space_group": "P2_1/c", "property": "Bader charges", "method": {"name": "r²SCAN+U (U = 2.3 eV on Co), with Bader's analysis of the density", "program": "our DFT code", "known_error": "In our tests on over 100 crystals, our DFT code's and VASP's mean charges of an element differed by 0.01 e in the median, and by about 0.3 e at most, in perchlorates, where our DFT code's match a calculation with all the electrons."}, "notes": ["A Bader charge is not an oxidation state: in a salt it's usually smaller, and in an alloy it also counts how the atoms share the space.", "Our own script averages the atoms' charges, and gives any maximum of the density on a bond between two like atoms of a non-metal or metalloid to those atoms.", "The remaining notes are on the crystal's structure and ground state.", "r²SCAN+U can choose the wrong magnetic order, or give one to a crystal that really has none."], "caution": "The crystal's structure or ground state is in some doubt; see the notes after the results.", "structure": {"cell": {"a": 5.257, "b": 5.765, "c": 9.191, "beta": 124.85}, "sites": [["Y", "4e", 0.2187, 0.0792, 0.7481], ["Co", "2a", 0, 0, 0], ["Ru", "2d", 0.5, 0, 0.5], ["O", "4e", 0.1284, 0.1896, 0.4423], ["O", "4e", 0.2594, 0.6954, 0.438], ["O", "4e", 0.3815, 0.0452, 0.2587]], "relaxed_in": "r²SCAN+U (U = 2.3 eV on Co)", "starting_structure": "a guess, made by putting other elements into another crystal's structure, and relaxing or resizing it with learned potentials"}, "values": {"mean_charges_e": {"Y": 2.24, "Co": 1.39, "Ru": 1.77, "O": -1.28}, "mean_basin_volumes_Å3": {"Y": 11.9, "Co": 8.6, "Ru": 10.5, "O": 11.9}}, "ground_state": {"method": "r²SCAN+U", "program": "our DFT code", "energy_above_hull_meV_per_atom": 9, "magnetic_order": "antiferromagnetic"}, "notes_on_the_results": {"notes": ["The remaining notes are on the crystal's structure and ground state.", "The crystal has moments on Ru, which has no U, and in our tests on such compounds the gap in r²SCAN+U was typically a third of HSE06's.", "The ground state leaves out spin–orbit coupling, which is strong on Ru, and can change or remove the moments, and with them the order and any gap."]}, "run_times": {"this_property": ["Our DFT code, r²SCAN+U single point with Bader charges (20 atoms, 180 k-points, spin-polarised): 65 s on 16 vCPUs (AMD EPYC)."]}}